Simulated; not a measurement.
{"formula": "ScNi2In", "space_group": "P6_3/mmc", "property": "optical response and colour of a metal", "method": {"name": "r²SCAN", "program": "dft", "known_error": "In our tests on 21 metals, its reflectance near 633 nm missed the measured one by 4 percentage points in the median, but by 19 to 28 in copper, TiN and AuAl₂, and in an earlier test by 38 in VN."}, "notes": ["The spectrum is that of independent particles, without local fields or spin–orbit coupling. The free electrons' damping isn't calculated, but taken as 0.1 eV. The transitions between bands are smeared by 0.1 eV, and their lifetimes, which would smooth peaks and dips, are left out.", "A reflectance is a flat surface's at normal incidence, and the colour is that of its mirror reflection in daylight. They and ε are means over polarisations. The film is free-standing and has that mean ε, and the sunlight is AM1.5G. The sphere is far smaller than the wavelength, and a value for a range is a mean over photon energy. The dip is the lowest clear local minimum from 390 to 750 nm, and its place is only rough.", "The lowest plasmon is taken as the first energy at which ε₁ rises through zero with an ε₂ under 2, or under 5 if that zero is sharp. The strongest peak of energy loss can lie far higher. Over 8 eV ε₁ often grazes zero, so the plasmon can be many eV wide, and another zero could have counted. Its energy hasn't been tested against measurement."], "caution": "The crystal's structure or ground state is in some doubt; see the notes after the results.", "values": {"unscreened_plasma_energy_of_free_electrons_eV": 3.87, "least_unscreened_plasma_energy_over_polarisations_eV": 3.37, "polarisation_of_plasmon_and_onset": "along c", "lowest_plasmon_eV": 13.66, "interband_onset_eV": null, "reflectance_percent": {"450 nm": 44, "550 nm": 45, "633 nm": 48, "650 nm": 49}, "permittivity_at_633_nm": {"ε1": 2.4, "ε2": 17}, "dip_in_reflectance": {"wavelength_nm": 420, "reflectance_percent": 44}, "interband_ε2": {"0.5 eV": 39, "0.75 eV": 14, "1 eV": 14, "1.25 eV": 19, "1.5 eV": 20, "2 eV": 16, "3 eV": 14, "5 eV": 9.1}, "colour_CIELAB": {"L*": 73, "a*": 1, "b*": 1, "C*": 1}, "sunlight_absorbed_by_an_opaque_piece_percent": 47, "daylight_through_a_10_nm_film_percent": 29, "width_of_hyperbolic_range_eV": 0.0, "absorption_of_a_small_sphere_in_water_um2_per_um3": {"400 to 700 nm": 15, "700 to 1350 nm": 6.6}, "mean_interband_ε2_from_800_to_2500_nm": 18}, "structure": {"cell": {"a": 4.345, "c": 7.613}, "sites": [["Sc", "2a", 0, 0, 0], ["Ni", "4f", "1/3", "2/3", 0.5941], ["In", "2c", "1/3", "2/3", 0.25]], "relaxed_in": "r²SCAN", "starting_structure": "a calculated one from the Open Quantum Materials Database"}, "ground_state": {"method": "r²SCAN", "program": "dft", "energy_above_hull_meV_per_atom": 31, "magnetic_order": "none"}, "notes_on_the_results": {"notes": ["The free electrons' plasma energy is 3.87 eV (3.4 across c and 4.7 along c). The plasmon is given for light polarised along c, where the crystal conducts best. That polarisation's ε₁ first rises through zero at 1.41 eV, but with an ε₂ of 5.2 that is too damped to count as a plasmon. The lowest zero that is sharp, or has little loss, is the plasmon at 13.66 eV.", "Up to 8 eV, the mean ε₂ of the transitions between bands has local peaks of 20 at 1.6 eV and 6.5 at 6.6 eV. For light polarised along c, the ε₂ of the transitions between bands is already over 1 at 0.3 eV, the lowest energy that is looked at, so no onset is given. A clear window, in which it stays under 1 just above the plasmon, is looked for only where the plasmon lies under 5 eV.", "At 633 nm, depending on the polarisation, it reflects 46% across c and 52% along c, a contrast of 6 points.", "Between 0.5 and 5 eV, a small sphere of it in water absorbs with its most prominent peak at 1.34 eV, where its cross-section for each volume is 12 μm² per μm³ and ε is −3.1 + 5.4i for the polarisation that absorbs most. By 5 eV that cross-section has risen further, to 66. The sphere's plasmon needs ε₁ near −3.5 and a small ε₂.", "From 0.81 eV to 1.40 eV, ε₁ is negative for one polarisation and positive for another, and that is the widest of several such stretches. But to count as hyperbolic it has to be larger in size than ε₂ in both, and no such range is 0.05 eV wide. Within that stretch it comes nearest at 1.12 eV, where ε is 14 + 22i across c and −15 + 6.2i along c.", "The remaining notes are on the crystal's structure and ground state.", "Another structure of this formula, one from the Materials Project in space group Fm-3m, lies 23 meV per atom below the crystal."]}, "run_times": {"this_property": ["r²SCAN single point with independent-particle optics (8 atoms, 600 k-points, 131 bands, k·p interpolation between the k-points): 98 s on 4 vCPUs (AMD EPYC)."]}}